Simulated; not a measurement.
{"subject": "a clean grain boundary", "material": "Re (hcp)", "boundary": "(31-43) twin boundary", "method": "Plane-wave PAW DFT in our DFT code, at 0 K, without vibrations or spin–orbit coupling. The cell is a periodic bicrystal of 80 atoms, with two equivalent boundaries about 12 Å apart. r²SCAN relaxed its atoms (to 0.01 eV/Å, from a shaken start in place of the program's test for saddles) and its third vector, with the other two held at r²SCAN's bulk lattice. The boundary's energy is the bicrystal's excess over the perfect crystal, on the same k-points in the plane. The work of separation is the energy to part one boundary into two faces in the same repeat, so it has no plastic work and no larger reconstruction. The faces are as the cut leaves them, and may keep part of the boundary. r²SCAN relaxed the faces on a coarser mesh, and their energy is on the bicrystal's. The values in PBEsol and RPBE are single points on r²SCAN's structures, scaled evenly to each method's own bulk volume. The bicrystal's mesh has 70 k-points, a Gaussian smearing of 0.15 eV is extrapolated to none, and the smooth cutoff's middle is 450 eV in r²SCAN, 450 eV in PBEsol and 450 eV in RPBE. The search for lower electronic states was on for these energies.", "search": "Potentials only proposed the structures. 565 trials, many with annealing, varied the grains' slide and the boundary's number of atoms, in repeats of up to 2 coincidence cells. Most ran on the learned potential NEP89, and the learned potential PET-MAD ranked the best. The first two searches, which were independent, ended on the same energy. r²SCAN relaxed 4 candidates, and this is the lowest that ended soundly, or the simplest within 0.003 J/m² plus 0.7% of it. The cut is the weakest that the potential found among 71 flat and wavy ones, with the two weakest compared in r²SCAN.", "lab_check": "This sort missed its lab check, of clean boundaries in metals. The median of three of our higher-energy boundaries stood for a polycrystal. The energies were measured hot, and ours are at 0 K. Works of separation are unchecked.", "our_tests": "These are of samples from all our crystals. Of 62 boundaries searched again, about three times as long and from other seeds, 4 fell by 3 to 5% in energy and no other by over 1%. In 30, grains 1.7 times as thick changed the energy by 1.3% on average (at most 6.5%), and the excess volume by 0.03 Å (10% of its mean). Relaxing 13 again, with no symmetry and the program's own tolerances and test for saddles, left 12 within 0.5%, while one grain of the other transformed. On six, VASP's r²SCAN was within 3% of our DFT code's in the work of separation, and in the energy within 4%, or 0.003 J/m² for a twin of 0.02.", "geometry": {"relation": "The upper grain is the lower one turned by 180° about the boundary's normal.", "disorientation_deg": 55, "lower_grain's_directions": {"x": "[2-1-1-3]"}, "r²SCAN_lattice_constants_A": [2.758, 2.758, 4.462], "in_series": ["twins by 180° about the boundary's normal"]}, "boundary_energy_J_m2": {"r²SCAN": 1.615, "PBEsol": 1.808, "RPBE": 1.585}, "work_of_separation_J_m2": {"r²SCAN": 5.7, "PBEsol": 5.96, "RPBE": 4.92}, "agreement": "The methods agree on the sign of the boundary's energy, and span 14% of r²SCAN's value. The methods agree on the sign of the work of separation, and span 18% of r²SCAN's value.", "r²SCAN_plain_faces": {"about": "r²SCAN relaxed the perfect crystal's slab, 14 Å thick or more and in its smallest repeat, at the flat cut on this plane that the potential found weakest. Where the grains' planes differ, it's the mean of their two slabs. The work to those faces is the work of that cleaving less the boundary's energy.", "work_of_cleaving_the_perfect_crystal_J_m2": 7.31, "work_of_separation_to_those_faces_J_m2": 5.69}, "r²SCAN_form": {"about": "A bond joins atoms within 3.32 Å. An atom is disturbed if its nearest shells, of twelve or more atoms, lie, as a root mean square, over a tenth of the shortest bond from their places in either grain. A hole's radius is the distance from its middle to the nearest nucleus. Counts are for one boundary.", "excess_volume_A3_per_A2": 0.21, "repeat_in_coincidence_cells": 1, "repeat's_area_A2": 48.6, "the_boundary's_plane_is": "no mirror or glide plane", "disturbed_atoms_per_nm2": 37.1, "net_bonds_missing_per_nm2": -2.1, "bonds_cut_in_separation_per_nm2": 53.5, "shortest_distances_A": {"bicrystal": {"Re–Re": 2.48}, "bulk": {"Re–Re": 2.74}}, "roomiest_hole's_radius_A": {"bicrystal": 2.03, "bulk": 1.94}}, "r²SCAN_sites": {"about": "The 12 most disturbed of the boundary's unlike sites, and then the bulk's.", "columns": ["element", "height_over_the_boundary_A", "in_each_repeat", "bonds", "shortest_bond_A", "mean_bond_A", "voronoi_volume_A3", "bader_charge_e"], "rows": [["Re", -1.01, 1, 12, 2.53, 2.82, 15.4, -0.01], ["Re", -0.96, 1, 11, 2.48, 2.72, 14.2, -0.14], ["Re", 1.11, 1, 12, 2.53, 2.81, 14.9, -0.08], ["Re", -0.57, 1, 12, 2.53, 2.8, 15.3, -0.02], ["Re", -0.94, 1, 13, 2.56, 2.91, 16.8, 0.06], ["Re", 0.3, 1, 11, 2.51, 2.7, 14.1, -0.09], ["Re", 0.46, 1, 14, 2.69, 2.96, 16.8, 0.09], ["Re", -0.03, 1, 12, 2.54, 2.76, 14.4, -0.08], ["Re", 1.15, 1, 13, 2.6, 2.89, 16.5, 0.01], ["Re", 2.27, 1, 11, 2.54, 2.71, 14.4, -0.02], ["Re", -2.11, 1, 11, 2.51, 2.7, 14.2, 0.0], ["Re", 2.79, 1, 11, 2.57, 2.71, 14.5, -0.01], ["Re", "bulk", null, 12, 2.74, 2.75, 14.7, 0.0]]}, "r²SCAN_other_forms": [{"repeat_in_coincidence_cells": 1, "boundary_energy_J_m2": 1.734, "excess_volume_A3_per_A2": 0.19}, {"repeat_in_coincidence_cells": 1, "boundary_energy_J_m2": 1.743, "excess_volume_A3_per_A2": 0.18}], "r²SCAN_structure": {"about": "The relaxed bicrystal, in Cartesian Å. One boundary lies at z = 12.31, and the other at about 0.", "cell": [[5.246, 0.0, 0.0], [1.62, 9.261, 0.0], [0.0, 0.0, 24.62]], "atoms": ["Re 4.55 0.99 0.30", "Re 3.55 3.47 0.46", "Re 6.01 5.15 1.11", "Re 5.22 7.98 1.15", "Re 3.39 6.11 1.33", "Re 2.59 8.67 1.90", "Re 2.89 1.43 2.27", "Re 5.62 2.19 2.36", "Re 2.34 4.03 2.79", "Re 1.45 6.66 3.24", "Re 4.79 4.63 3.28", "Re 4.10 7.26 3.72", "Re 6.02 9.20 3.80", "Re 1.66 0.54 4.38", "Re 3.73 2.51 4.54", "Re 1.05 3.13 4.99", "Re 2.93 5.17 5.13", "Re 5.54 5.74 5.61", "Re 2.21 7.72 5.65", "Re 4.84 8.37 6.15", "Re 5.07 1.03 6.38", "Re 2.48 1.70 6.80", "Re 4.45 3.66 6.92", "Re 1.80 4.24 7.43", "Re 3.67 6.27 7.50", "Re 6.30 6.87 7.96", "Re 2.99 8.88 8.09", "Re 3.86 0.22 8.68", "Re 0.58 2.16 8.87", "Re 3.26 2.73 9.18", "Re 5.26 4.85 9.27", "Re 2.57 5.34 9.86", "Re 4.26 7.26 10.00", "Re 1.70 7.98 10.20", "Re 1.95 0.60 10.62", "Re 1.82 3.12 11.30", "Re 4.42 3.79 11.36", "Re 4.59 1.24 11.38", "Re 6.08 5.99 11.74", "Re 4.95 8.28 12.28", "Re 2.31 8.27 12.61", "Re 3.32 5.79 12.77", "Re 0.86 4.11 13.42", "Re 1.64 1.28 13.46", "Re 3.48 3.15 13.64", "Re 4.28 0.59 14.21", "Re 3.97 7.83 14.58", "Re 1.25 7.07 14.68", "Re 4.52 5.23 15.10", "Re 5.42 2.60 15.55", "Re 2.07 4.63 15.59", "Re 2.76 2.00 16.03", "Re 0.84 0.06 16.11", "Re 5.21 8.72 16.69", "Re 3.14 6.75 16.85", "Re 5.81 6.13 17.30", "Re 3.94 4.09 17.44", "Re 1.32 3.52 17.92", "Re 4.65 1.54 17.96", "Re 2.02 0.89 18.46", "Re 1.79 8.23 18.69", "Re 4.39 7.56 19.11", "Re 2.41 5.60 19.23", "Re 5.06 5.02 19.74", "Re 3.20 2.99 19.82", "Re 0.56 2.39 20.27", "Re 3.88 0.38 20.40", "Re 3.00 9.04 20.99", "Re 6.29 7.10 21.18", "Re 3.61 6.53 21.49", "Re 1.61 4.41 21.58", "Re 4.30 3.92 22.17", "Re 2.61 2.00 22.31", "Re 5.17 1.28 22.51", "Re 4.92 8.66 22.93", "Re 5.04 6.14 23.61", "Re 2.45 5.47 23.67", "Re 2.27 8.02 23.69", "Re 0.79 3.27 24.05", "Re 1.91 0.98 24.59"]}, "run_times": ["search for the boundary's low forms, on the learned potential NEP89 (in LAMMPS) and the learned potential PET-MAD, 2 runs: 289 to 426 s each on 16 vCPUs (AMD EPYC, Intel Xeon).", "r²SCAN relaxation of the bulk, in our DFT code (2 atoms): 26 s on 16 vCPUs (AMD EPYC).", "r²SCAN relaxation of one form of the boundary, with single points of it and of the perfect crystal, in our DFT code, 3 runs (80 atoms): 543 to 616 s each on 16 vCPUs (AMD EPYC, Intel Xeon).", "r²SCAN relaxation of one form of the boundary, with single points of it and of the perfect crystal, in our DFT code (166 atoms): 1,101 s on 32 vCPUs (Intel Xeon).", "r²SCAN single points of the bicrystal and the perfect crystal, in our DFT code, 3 runs (80 atoms): 36 to 52 s each on one H100.", "search for the weakest cut, on the learned potential PET-MAD (80 atoms): 132 s on 16 vCPUs (AMD EPYC).", "r²SCAN relaxation and single point of the cleaved cell, in our DFT code, 3 runs (48 to 80 atoms): 29 to 58 s each on one H100.", "PBEsol relaxation of the bulk, in our DFT code (2 atoms): 17 s on 16 vCPUs (AMD EPYC).", "PBEsol single points of the bicrystal and the perfect crystal, in our DFT code (80 atoms): 32 s on one H100.", "PBEsol single point of the cleaved cell, in our DFT code (80 atoms): 25 s on one H100.", "RPBE relaxation of the bulk, in our DFT code (2 atoms): 18 s on 16 vCPUs (AMD EPYC).", "RPBE single points of the bicrystal and the perfect crystal, in our DFT code (80 atoms): 25 s on one H100.", "RPBE single point of the cleaved cell, in our DFT code (80 atoms): 28 s on one H100.", "search for the perfect crystal's weakest flat cut, on the learned potential PET-MAD (48 atoms): 33 s on 8 vCPUs (AMD EPYC)."]}